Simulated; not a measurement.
{"fragment": "Si2H6", "formula": "Si2H6", "covered_by": "SiCl*, 6 in the cell, or 5.4 a nm²", "face": "CoSi₂(111)", "about": "Part of a network of reactions for the thermal atomic layer deposition of CoSi2 on itself. The slab was cut from the crystal at rev-vdW-DF2's lattice (a = 5.349 Å), and is 10.7 Å thick, with its lowest 50% of atoms held and Si outermost. In rev-vdW-DF2 it had the lowest surface energy of 18 endings of 9 low-index faces that aren't polar, each in its smallest cell, at chemical potentials midway between those of the film's equilibria with its two neighbouring solids. In rev-vdW-DF2's tests of this slab with Cl, CO and an adatom, a finer k-mesh than the energies' moved an energy of adsorption by up to 0.02 eV (1.6%), a wider cell (where the site was the same) by 0.01 eV (1.2%), and more held layers by 0.09 eV (7.5%), where the percentages are of those energies' mean size.", "method": "Plane-wave PAW DFT in our DFT code. rev-vdW-DF2 made the structures and vibrations, from starts that learned potentials proposed, and r²SCAN+rVV10, optB88-vdW and RPBE are single points on those structures. optB88-vdW is close kin to rev-vdW-DF2, so their agreement shows little. RPBE has no dispersion, so it binds large fragments too weakly, to the slab and to each other. A star marks what is adsorbed. Energies are electronic, with no zero-point energy unless they say so. PET-MAD ran with D3 dispersion. The slab is Co36Si72, with its lowest 54 atoms held, in a cell of 1.12 nm² by 30 Å, with a dipole correction. Its k-mesh is 2×2 shifted for structures and 3×3 shifted for energies, which are extrapolated from a Gaussian smearing of 0.2 eV. Each energy had a search for lower electronic states. rev-vdW-DF2's also tested for a magnet, and the other methods have spin only where it found one. In a bond or a structure the slab's atoms are marked (s) and the layer's (l), and z is from the slab's highest atom under the layer alone. Atoms count as bonded within 1.22 times the sum of their covalent radii plus 0.1 Å, and hollows of different stacking aren't told apart. Wavenumbers are with the slab held still, so by the reduced mass the stretch of a bond to one of its atoms is too low, by up to about half where that atom is much the lighter. The layer is held still too, so the stretch of a heavy atom's bond to one of its light atoms can be several times too low. The layer's copies are spectators, and whatever the equation names is added to them. Every structure has that same count, which stay whole on the slab but are arranged anew, and its energy is taken against the layer alone, as its own search arranged it, which needn't be the lowest way. What is added can squeeze the spectators into the rest of a small cell, which can cost more than on a wide face at this coverage. Only a metal atom that is added, bare or in a complex, may bond to spectators, and not if one of its ligands is their like. Any other bond to one counts as another species, and so as another step. Whether such a layer would form, or last at a process's temperature, isn't tested here.", "the_layer_alone_in_rev-vdW-DF2": {"copies_by_their_bonds": {"Si to 1 Co and 2 Si": 6}, "contacts_of_bonding_length_between_copies": {"Si–Si": 6}}, "known_errors": ["Against 9 binding energies of H, O and small molecules on Ru, Rh and Ir, derived from measurements, the mean absolute error was 0.33 eV (29% of the mean size) in rev-vdW-DF2, 0.49 (43%) in r²SCAN+rVV10, 0.33 (29%) in optB88-vdW and 0.29 (25%) in RPBE. In rev-vdW-DF2, all of them were too strong. RPBE's error is mostly that of NH₃ and two alkanes, which it binds too weakly or not at all. In rev-vdW-DF2, 7 differences between them of over 0.2 eV (0.61 on average) were 25% off, and 100% had the right sign. So rev-vdW-DF2 missed our pass mark (0.2 eV and 25%, with differences under 50% off and 85% right in sign). Trends between faces are barely tested. No measured case had a halogen, a precursor or a large ligand, or was on Mo or a compound.", "That check is of clean faces. Among spectators only two values were checked, water's binding among O on Ru and CO's barrier to burning among O on Rh (with 0.44 of a layer, against the measured 0.5), and the mean absolute error was 0.18 eV (20% of the mean size) in rev-vdW-DF2, 0.33 (37%) in r²SCAN+rVV10, 0.18 (21%) in optB88-vdW and 0.27 (30%) in RPBE. These are too few for a pass.", "A lower arrangement may exist. A fragment that is no step's reactant has seldom had such a start.", "Of 161 random states and tops on covered faces, a search twice as long from another seed found one lower by over 0.1 eV for 29 (18%), by 1.12 eV at most, and only a higher one for 25. It found one for 1 of the 2 that had none.", "In 14 random cases with no spin in the narrower cells, VASP's r²SCAN+rVV10 gave the saddles' heights over their two ends within 0.008 eV of this program's on average (1.0% of their mean size), and 0.04 eV at worst."], "search": "The learned potential PET-MAD relaxed 56 starts, and then 32 changes to the lowest. The starts brought the free molecule down onto the layer or into a hole in it, or took its poses from the clean face, so a lower form may lie behind a barrier. Some were set aside, as a spectator broke up (2 starts); a spectator rose out of contact with the slab (1 start); it bonded to a spectator (1 start). Another learned potential relaxed the lowest again. DFT relaxed 5 of the proposed structures.", "reaction": "Si2H6(g) → Si2H6*", "its_energy_eV": {"covered": {"rev-vdW-DF2": -0.48, "r²SCAN+rVV10": -0.46, "optB88-vdW": -0.63, "RPBE": 0.27, "range": "0.90 eV, 196% of their mean size (0.17 eV without RPBE)", "signs": "differ, but only by RPBE's"}, "clean": {"rev-vdW-DF2": -0.35, "r²SCAN+rVV10": -0.33, "optB88-vdW": -0.43, "RPBE": 0.19}}, "rise_from_the_clean_face_eV": {"rev-vdW-DF2": -0.13, "r²SCAN+rVV10": -0.13, "optB88-vdW": -0.2, "RPBE": 0.08, "range": "0.28 eV, 207% of their mean size (0.07 eV without RPBE)", "signs": "differ, but only by RPBE's"}, "in_rev-vdW-DF2": {"bonded": "it lies clear of the slab", "bonded_on_the_clean_face": "no bond to the slab", "bonds_to_the_slab_Å": "none, and the nearest contact is 3.30 Å", "own_bonds_Å": {"Si1–H2": 1.5, "Si1–H3": 1.5, "Si1–H4": 1.5, "Si1–Si5": 2.35, "Si5–H6": 1.49, "Si5–H7": 1.49, "Si5–H8": 1.5}, "bader_charge_e": -0.01, "bader_charges_e": {"Si1": 1.93, "H2": -0.65, "H3": -0.65, "H4": -0.64, "Si5": 1.94, "H6": -0.64, "H7": -0.64, "H8": -0.65}, "work_function_eV": {"the_layer_alone": 4.97, "with_it": 4.98}, "wavenumbers_cm-1": "27 47 56 69 73 103 212 363 372 416 605 610 799 880 901 904 915 927 2128 2140 2143 2146 2157 2157", "to_the_nearest_spectators_Å": ["Si5–Cl(l) 3.72", "Si5–Cl(l) 3.88", "Si1–Cl(l) 3.90"], "structure_Å": "Si1 0.00 0.00 3.81; H2 1.33 -0.29 3.20; H3 -1.06 -0.37 2.82; H4 -0.16 -0.86 5.02; Si5 -0.19 2.26 4.40; H6 0.94 2.68 5.29; H7 -1.47 2.49 5.15; H8 -0.19 3.12 3.18; Cl(l) 3.37 2.46 3.35; Cl(l) -3.92 2.43 3.32; Cl(l) -0.29 -3.86 3.34"}, "run_times": ["a search for a fragment's layers with the learned potential PET-MAD (144 atoms): 2,757 s on 16 vCPUs (AMD EPYC).", "anneals by molecular dynamics, and relaxations with a learned potential, and not DFT (120 atoms): 123 s on one shared H100.", "relaxations with a learned potential, and not DFT, 2 runs (120 to 128 atoms): 1 to 2 s each on one shared H100.", "rev-vdW-DF2 relaxation of a slab in our DFT code, 8 runs (120 to 128 atoms): 65 to 479 s each on 16 vCPUs (AMD EPYC, Intel Xeon).", "rev-vdW-DF2 single point on a slab in our DFT code, with a search for lower electronic states, 4 runs (120 to 128 atoms): 93 to 629 s each on 16 vCPUs (AMD EPYC, Intel Xeon).", "a search for a fragment's poses with the learned potential PET-MAD (116 atoms): 354 s on 16 vCPUs (AMD EPYC).", "a search for a fragment's poses among spectators with the learned potential PET-MAD (128 atoms): 809 s on 16 vCPUs (Intel Xeon).", "r²SCAN+rVV10 single point on a slab in our DFT code, with a search for lower electronic states, 2 runs (120 to 128 atoms): 187 to 269 s each on 16 vCPUs (AMD EPYC, Intel Xeon).", "optB88-vdW single point on a slab in our DFT code, with a search for lower electronic states, 2 runs (120 to 128 atoms): 47 to 201 s each on 16 vCPUs (AMD EPYC, Intel Xeon).", "RPBE single point on a slab in our DFT code, with a search for lower electronic states, 2 runs (120 to 128 atoms): 98 to 191 s each on 16 vCPUs (Intel Xeon).", "rev-vdW-DF2 force constants of an adsorbate by finite differences in our DFT code, 2 runs (128 atoms): 1,618 to 1,635 s each on 16 vCPUs (Intel Xeon)."]}